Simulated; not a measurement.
{"material": "AlN with Si on 6.25% of the cation sites and compensating vacancies on 2.08% of the cation sites, as a (0001) film at -1% biaxial strain", "wanted": "its permittivity, stiffness and piezoelectric constants", "series": ["AlN with 3 X on cation sites and 1 cation vacancy, in a cell of 48 formula units, as a film at -1% strain: the element X changes", "AlN with 3 Si on cation sites and 1 cation vacancy, in a cell of 48 formula units, as a film: the strain changes"], "method": "Plane-wave PAW DFT in our DFT code, at 0 K, in a neutral periodic cell of 48 formula units, Al44Si3N48, with a smooth cutoff centred at 570 eV (510 in HSE06). Structures were searched with the learned potential PET-MAD, and relaxed on the forces of r²SCAN+rVV10. The cations are in one fixed quasi-random arrangement. Vacancies and guest anions are on the lowest sites that a search of the stress-free phase found. The film is a bulk cell with no surfaces, whose plane is held at this strain from the same composition's stress-free wurtzite phase (positive is tensile). Its height is free. Values in r²SCAN, PBEsol and LDA are each relaxed again in that functional, on its own lattice. Gaps are between the last filled and the first empty level on four k-points that include Γ, after a search for lower electronic states, and HSE06's are on the r²SCAN+rVV10 structures. Optical permittivities and Born charges are by perturbation theory, on k-points that our DFT code refines. The ions' harmonic response, the stiffness and the Berry phases are by finite differences on the k-point (¼, ¼, ¼).", "definitions": "Permittivities are relative and at fixed strain, stiffnesses are at fixed field, and piezoelectric constants are the proper ones. All are those of one domain, with no part from moving walls, hopping defects or a change of phase. Axis 3 is c, from a cation to the anion that it bonds along c, and the tensors are averaged about it. d33f = e33/C33 and e31f = e31 − e33·C13/C33 are a clamped film's, kt² = e33²/(e33² + ε₀·ε33·C33), and the sound speed is the longitudinal one at open circuit. Stiffnesses are the slopes of the stress in the strained state, and C13 is that of σ3. The effective polar frequency is that at which one vibration with all the Born charges' strength would give the ions' part of the permittivity. The shifts are means along axis 3, for a field or a strain along it, and linearity is tested only there. Coordinations are Hoppe's effective ones.", "known_errors": ["Mean errors of r²SCAN+rVV10 against measurements at room temperature, with marks that were set beforehand: undoped wurtzites' stiffness, 5% on 15 values (mark 10%); undoped wurtzites' piezoelectric constants, 17% on 6 values (mark 20%); undoped wurtzites' static permittivity, 8% on 5 values (mark 15%); AlScN's stiffness, 5% on 14 values (mark 10%) and 8% on 6 changes with doping (mark 50%); AlScN's piezoelectric constants e, 10% on 11 values (mark 20%) and 22% on 2 changes with doping (mark 50%); AlScN's piezoelectric constants d, 13% on 7 values (mark 30%); d33 in wurtzite alloys other than AlScN, 57% on 4 values (mark 30%), which misses; their gain in d33, 37% on 6 changes with doping (mark 50%); AlN alloys' coupling, 36% on 7 values (mark 30%) and 65% on 2 changes with doping (mark 50%), which misses; AlN alloys' sound speed, 6% on 5 values (mark 7%) and 20% on 3 changes with doping (mark 50%); AlN alloys' static permittivity, 19% on 8 values (mark 20%); wurtzites' optical permittivity, 12% on 11 values (mark 10%) and 37% on 5 changes with doping (mark 50%), which misses.", "For AlN and its alloys alone, the sizes were off by these amounts: static permittivity −35 to +15% (9 values); constants e −13 to +24% (14 values); constants d −22 to +28% (9 values); coupling −4 to +94% (7 values); stiffness −16 to +14% (19 values); optical permittivity −6 to −3% (3 values).", "Most alloys' measured values are films' or resonators', and laboratories differ by up to about half, so that error may not all be the method's. Strained films, GaN's piezoelectric constants and hosts other than AlN, GaN and ZnO weren't checked against measurements.", "Against denser k-meshes, in three alloys, the semilocal permittivities, stiffnesses and e33 moved by 0.2% at most, and the shears' e by under 2%.", "In 8 polar cells VASP, along our DFT code's patterns of shifts, differed on average by 12.6% in the ions' part of ε33, 1.2% in e33 and 0.3% in C33.", "In 12 nitride alloys, the standard deviation between two or three quasi-random arrangements was 0 to 8% in e33, 1 to 12% in d33f and 0 to 5% in ε33."], "phases": {"wurtzite": {"static_permittivity_33": {"r²SCAN+rVV10": 9.13, "r²SCAN": 9.16, "PBEsol": 9.79, "LDA": 9.54}, "static_permittivity_11": {"r²SCAN+rVV10": 7.77, "r²SCAN": 7.78, "PBEsol": 8.3, "LDA": 8.11}, "optical_permittivity_33": {"r²SCAN+rVV10": 4.39, "r²SCAN": 4.37, "PBEsol": 4.78, "LDA": 4.69}, "optical_permittivity_11": {"r²SCAN+rVV10": 4.18, "r²SCAN": 4.16, "PBEsol": 4.53, "LDA": 4.45}, "e33_C_per_m2": {"r²SCAN+rVV10": 1.34, "r²SCAN": 1.29, "PBEsol": 1.41, "LDA": 1.48}, "e31_C_per_m2": {"r²SCAN+rVV10": -0.64, "r²SCAN": -0.62, "PBEsol": -0.67, "LDA": -0.7}, "e15_C_per_m2": {"r²SCAN+rVV10": -0.39, "r²SCAN": -0.38, "PBEsol": -0.42, "LDA": -0.44}, "d33f_pm_per_V": {"r²SCAN+rVV10": 3.33, "r²SCAN": 3.22, "PBEsol": 3.81, "LDA": 3.8}, "e31f_C_per_m2": {"r²SCAN+rVV10": -0.99, "r²SCAN": -0.95, "PBEsol": -1.07, "LDA": -1.12}, "thickness_coupling_kt2_percent": {"r²SCAN+rVV10": 5.2, "r²SCAN": 4.9, "PBEsol": 5.9, "LDA": 6.2}, "C33_GPa": {"r²SCAN+rVV10": 402, "r²SCAN": 402, "PBEsol": 371, "LDA": 388}, "C11_GPa": {"r²SCAN+rVV10": 416, "r²SCAN": 415, "PBEsol": 384, "LDA": 402}, "C12_GPa": {"r²SCAN+rVV10": 151, "r²SCAN": 148, "PBEsol": 145, "LDA": 153}, "C13_GPa": {"r²SCAN+rVV10": 105, "r²SCAN": 103, "PBEsol": 104, "LDA": 110}, "C44_GPa": {"r²SCAN+rVV10": 115, "r²SCAN": 116, "PBEsol": 104, "LDA": 108}, "sound_speed_along_c_km_per_s": {"r²SCAN+rVV10": 11.32, "r²SCAN": 11.31, "PBEsol": 10.95, "LDA": 11.09}, "gap_eV": {"r²SCAN+rVV10": 3.32, "r²SCAN": 3.33, "PBEsol": 2.65, "LDA": 2.91, "HSE06": 4.08}, "lattice_constants_A": {"r²SCAN+rVV10": [3.064, 4.992], "r²SCAN": [3.067, 4.999], "PBEsol": [3.073, 5.005], "LDA": [3.049, 4.966]}, "what_explains_them_in_r²SCAN+rVV10": {"c_over_a": 1.629, "mean_u": 0.3789, "least_and_most_buckling_of_a_column_A": [0.41, 0.71], "volume_per_cation_site_A3": 20.29, "density_g_per_cm3": 3.314, "by_element": {"Al": {"coordination": 4.0, "bond_A": 1.876, "bader_charge_e": 2.5, "born_charge_11_33_e": [2.54, 2.69], "shift_against_N_pm_per_MV_per_cm": 0.2, "shift_against_N_pm_per_percent_of_strain": 0.87}, "Si": {"coordination": 3.9, "bond_A": 1.756, "bader_charge_e": 3.16, "born_charge_11_33_e": [3.07, 3.16], "shift_against_N_pm_per_MV_per_cm": 0.15, "shift_against_N_pm_per_percent_of_strain": 0.68}, "N": {"coordination": 3.9, "bond_A": 1.866, "bader_charge_e": -2.49, "born_charge_11_33_e": [-2.52, -2.66]}}, "mean_stress_in_the_plane_GPa": -5.0, "vacancies'_and_guest_anions'_sites": [{"what": "cation vacancy", "bonded_sites": ["N", "N", "N", "N"], "nearest_dopant_A": 3.1}], "effective_polar_frequency_11_33_per_cm": [685, 630], "ions'_part_of_the_permittivity_33": {"linear": 4.74, "between fields of ±1 MV/cm": 4.74}, "with_the_ions_clamped": {"e33_C_per_m2": -0.48, "C33_GPa": 502}, "ions'_part_of_e33_C_per_m2": {"linear": 1.82, "between strains of ±0.5%": 1.82}}}}, "changes": {"from": "AlN with Si on 6.25% of the cation sites and compensating vacancies on 2.08% of the cation sites, as a (0001) film at 0% biaxial strain", "the wurtzite phase's static permittivity along c": {"r²SCAN+rVV10": -0.18, "r²SCAN": -0.17, "PBEsol": -0.21, "LDA": -0.21, "methods_agree_on_the_sign": "yes"}, "the wurtzite phase's e33, in C/m²": {"r²SCAN+rVV10": -0.17, "r²SCAN": -0.17, "PBEsol": -0.19, "LDA": -0.18, "methods_agree_on_the_sign": "yes"}, "the wurtzite phase's d33 with its plane clamped, in pm/V": {"r²SCAN+rVV10": -0.71, "r²SCAN": -0.7, "PBEsol": -0.85, "LDA": -0.83, "methods_agree_on_the_sign": "yes"}, "the wurtzite phase's thickness coupling kt², in %": {"r²SCAN+rVV10": -1.7, "r²SCAN": -1.6, "PBEsol": -1.8, "LDA": -2.0, "methods_agree_on_the_sign": "yes"}, "the wurtzite phase's C33, in GPa": {"r²SCAN+rVV10": 28, "r²SCAN": 28, "PBEsol": 28, "LDA": 29, "methods_agree_on_the_sign": "yes"}}, "r²SCAN+rVV10_structure_of_the_wurtzite_phase": {"cell_A": [[9.192, 0.0, 0.0], [0.0, 10.614, 0.0], [0.0, 0.0, 9.985]], "fractional_positions": {"Al": "0.9999 0.9999 0.0003; 0.1663 0.2499 0.0016; 0.9982 0.1681 0.2520; 0.1669 0.4176 0.2535; 0.0004 0.0014 0.5019; 0.1652 0.2517 0.4996; 0.9992 0.1666 0.7505; 0.1655 0.4158 0.7498; 0.9993 0.4993 0.0002; 0.1666 0.7498 0.9998; 0.9997 0.6651 0.2503; 0.1679 0.9178 0.2501; 0.9953 0.4990 0.4986; 0.1682 0.7478 0.5006; 0.9986 0.6658 0.7493; 0.1661 0.9151 0.7496; 0.3333 0.9999 0.0007; 0.4997 0.2484 0.9993; 0.3360 0.1678 0.2513; 0.5010 0.4189 0.2548; 0.5044 0.2551 0.4996; 0.3324 0.1691 0.7497; 0.3310 0.4994 0.9996; 0.5006 0.7498 0.9981; 0.3335 0.6642 0.2503; 0.5006 0.9162 0.2514; 0.3401 0.4968 0.4985; 0.5011 0.7460 0.4976; 0.3357 0.6654 0.7501; 0.5016 0.9152 0.7484; 0.6666 0.0000 0.0003; 0.8335 0.2508 0.0006; 0.6670 0.1682 0.2510; 0.8321 0.4196 0.2563; 0.6678 0.0008 0.5004; 0.8328 0.2553 0.4982; 0.6686 0.1682 0.7507; 0.8298 0.4169 0.7462; 0.6670 0.5017 0.9916; 0.8320 0.7494 0.9981; 0.8321 0.9156 0.2523; 0.8306 0.7468 0.4968; 0.6649 0.6627 0.7472; 0.8323 0.9150 0.7492", "Si": "0.3335 0.0004 0.5011; 0.5025 0.4179 0.7513; 0.6660 0.6677 0.2515", "N": "0.9996 0.9985 0.1907; 0.1679 0.2494 0.1919; 0.0015 0.1646 0.4404; 0.1679 0.4186 0.4429; 0.0005 0.9986 0.6906; 0.1665 0.2493 0.6892; 0.0003 0.1660 0.9403; 0.1660 0.4157 0.9386; 0.0010 0.5008 0.1880; 0.1672 0.7514 0.1900; 0.0015 0.6694 0.4385; 0.1768 0.9205 0.4441; 0.0002 0.5004 0.6901; 0.1682 0.7483 0.6897; 0.9998 0.6674 0.9393; 0.1678 0.9168 0.9383; 0.3349 0.9997 0.1896; 0.5014 0.2509 0.1867; 0.3339 0.1559 0.4453; 0.4855 0.4073 0.4321; 0.3341 0.0008 0.6798; 0.4998 0.2585 0.6943; 0.3325 0.1652 0.9379; 0.4957 0.4143 0.9326; 0.3332 0.5004 0.1863; 0.5064 0.7469 0.1895; 0.3332 0.6659 0.4392; 0.4892 0.9218 0.4439; 0.3423 0.4947 0.6945; 0.5000 0.7497 0.6867; 0.3336 0.6667 0.9391; 0.4988 0.9170 0.9378; 0.6660 0.9992 0.1909; 0.8319 0.2511 0.1885; 0.6664 0.1652 0.4403; 0.8451 0.4118 0.4351; 0.6655 0.0010 0.6895; 0.8338 0.2489 0.6894; 0.6666 0.1661 0.9391; 0.8344 0.4158 0.9397; 0.6654 0.5115 0.1869; 0.8256 0.7458 0.1892; 0.6650 0.6882 0.4188; 0.8359 0.9177 0.4409; 0.6562 0.4949 0.7142; 0.8311 0.7480 0.6871; 0.6658 0.6699 0.9377; 0.8332 0.9165 0.9395"}}, "run_times": ["one phase's search with PET-MAD, and its r²SCAN+rVV10 relaxations in our DFT code, 2 runs (95 atoms): 412 to 683 s each on 8 vCPUs (AMD EPYC).", "one phase's r²SCAN+rVV10 relaxations in our DFT code as a clamped film, with starts and steps from PET-MAD (95 atoms): 158 s on 8 vCPUs (Intel Xeon).", "r²SCAN+rVV10 relaxations and responses to fields and strains, for 1 phase, in our DFT code (95 atoms): 1,998 s on 16 vCPUs (Intel Xeon).", "the phases relaxed again in r²SCAN, in our DFT code, with steps from PET-MAD (95 atoms): 85 s on 8 vCPUs (Intel Xeon).", "r²SCAN relaxations and responses to fields and strains, for 1 phase, in our DFT code (95 atoms): 462 s on 16 vCPUs (Intel Xeon).", "the phases relaxed again in PBEsol, in our DFT code, with steps from PET-MAD (95 atoms): 62 s on 8 vCPUs (Intel Xeon).", "PBEsol relaxations and responses to fields and strains, for 1 phase, in our DFT code (95 atoms): 1,812 s on 16 vCPUs (Intel Xeon).", "the phases relaxed again in LDA, in our DFT code, with steps from PET-MAD (95 atoms): 51 s on 8 vCPUs (Intel Xeon).", "LDA relaxations and responses to fields and strains, for 1 phase, in our DFT code (95 atoms): 289 s on 16 vCPUs (AMD EPYC).", "HSE06 single points in our DFT code, with a search for lower electronic states (95 atoms): 124 s on 16 vCPUs (Intel Xeon)."]}